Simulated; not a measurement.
{"formula": "Tm9Fe10Ge10", "space_group": "Immm", "property": "magnetic ground state among collinear orders", "method": {"name": "r²SCAN", "program": "our DFT code", "known_error": "On metals of V to Ni other than oxides and halides in our tests, it told rightly whether a magnet has a net moment or is an antiferromagnet in 82 of 96, made strong magnets' net moments 14% too large on average, and gave moments to 13 of 22 that have no magnetic order. Its competing phases and elements may have used any of our builds. Put on one zero, their energies agreed within 0.13 meV per atom in nine of ten, but about one magnetic run in fifty ended in another state."}, "notes": ["The moments are spins alone, and a site's is that within a sphere whose radius is about 0.4 of its atom's shortest bond.", "A label such as Tm1 counts that element's sites, in the structure's order.", "Tm is calculated as trivalent, with its 4f electrons held in the core, so their moment and levels are left out. Its PAW file is pslibrary's, regenerated with an added f projector that was set by agreement with VASP.", "r²SCAN puts the magnetic metals Cr, Fe and Co too low in energy beside many of their compounds, so one that has been made can seem unstable, most of all where that element is among its competing phases.", "Plain r²SCAN's moments in the antiferromagnetic metals that we tested were about right where the measured ones are large, but 1 to 2 μB too high where those are about 2 μB or less. Plain r²SCAN also gives moments, small or large, to many metals that have no magnetic order."], "caution": "Some of these results are doubtful; see the notes after them.", "values": {"magnetic_order_without_4f_moments": "antiferromagnetic", "kind_of_order_is_decided_in_this_method": true, "net_moment_without_4f_moments_μB_per_formula_unit": 0.0, "site_moments_without_4f_moments_μB": {"Tm1": [0.27, -0.27], "Tm2": [0.11, -0.11], "Tm3": [0.08, -0.08], "Fe1": [2.78, -2.78], "Fe2": [2.71, -2.71]}, "list_of_orders": [{"order": "the ground state's order (spins opposed in none of the Fe1–Fe2 pairs at 2.48 Å, none of the Fe1–Fe1 pairs at 2.63 Å, none of the Fe2–Fe2 pairs at 3.85 Å, all at 3.90 Å and none at 4.30 Å)", "energy_meV_per_magnetic_atom": -57}, {"order": "spins opposed in none of the Fe1–Fe2 pairs at 2.48 Å, all of the Fe1–Fe1 pairs at 2.63 Å, none of the Fe2–Fe2 pairs at 3.85 Å, all at 3.90 Å and all at 4.30 Å", "energy_meV_per_magnetic_atom": -40}, {"order": "spins opposed in half of the Fe1–Fe2 pairs at 2.48 Å, none of the Fe1–Fe1 pairs at 2.63 Å, all of the Fe2–Fe2 pairs at 3.85 Å, all at 3.90 Å and none at 4.30 Å", "energy_meV_per_magnetic_atom": -11.4}, {"order": "parallel spins", "energy_meV_per_magnetic_atom": 0}, {"order": "spins opposed in all of the Fe1–Fe2 pairs at 2.48 Å, none of the Fe1–Fe1 pairs at 2.63 Å, none of the Fe2–Fe2 pairs at 3.85 Å, all at 3.90 Å and none at 4.30 Å", "energy_meV_per_magnetic_atom": 84}]}, "structure": {"cell": {"a": 5.426, "b": 13.271, "c": 14}, "sites": [["Tm", "2a", 0, 0, 0], ["Tm", "4g", 0, 0.2849, 0], ["Tm", "4j", 0.5, 0, 0.306], ["Tm", "8l", 0, 0.1464, 0.3662], ["Fe", "4j", 0.5, 0, 0.0916], ["Fe", "16o", 0.2451, 0.3576, 0.3451], ["Ge", "4f", 0.2478, 0.5, 0], ["Ge", "4h", 0, 0.3255, 0.5], ["Ge", "4i", 0, 0, 0.2146], ["Ge", "8l", 0, 0.2905, 0.2024]], "relaxed_in": "r²SCAN", "starting_structure": "a calculated one from the Materials Project"}, "ground_state": {"method": "r²SCAN", "program": "our DFT code", "energy_above_hull_meV_per_atom": 38}, "notes_on_the_results": {"notes": ["By their coarse meshes of k-points, the list's energies can be several meV off.", "Spins are parallel out to 3.78 Å, and opposed in all of the Fe2–Fe2 pairs at 3.91 Å and in none of the Fe1–Fe2 pairs at 4.15 Å. The spins form (010) layers 1.9 to 2.9 Å apart, three up and three down.", "This is the lowest state found from 75 collinear starts. The list's distances and energies, per Fe, are from rougher runs with fewer k-points, on the structure to which parallel spins first relaxed. With the two compared states relaxed and with the full k-points, this state lies 59 meV per Fe below parallel spins. The list leaves out further states, from −6.5 up."]}}